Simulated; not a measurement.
{"material": "amorphous SiO₂/largely crystalline HfO₂ with an oxide layer of 50% Ho and 50% W", "family": "dipole layers between amorphous silica and largely crystalline hafnia", "design": {"dopant": "W", "codopant": "Ho", "share": 50}, "added_cations_1e14_per_cm2": {"Ho": 3.63, "W": 3.63}, "method": "Learned potentials made this structure. NEP89 quenched the two films, and PET-MAD relaxed them, and then, with every mass set to 25 u, melted the middle of the stack at 5000 K, held it at 3200 K for 4.5 ps, cooled it to 1400 K in 9 ps and then to 100 K, and relaxed it. r²SCAN in our DFT code at 500 eV (PAW, Γ point, dipole correction) then relaxed it for up to 12 steps, towards 0.12 eV/Å. Atoms tagged 0 stayed where the potentials put them, and those tagged 2 moved as one body. The undoped stacks' and crystalline oxides' values were calculated beforehand in our DFT code, with the same PAW files. A threshold shift is the vacuum step of a blank, which is the same stack with a layer of HfO₂, less this stack's. The learned potential is poor for open 4f shells, so it melted Y in place of Ho, and only the DFT relaxation tells the two apart. There Ho is trivalent, with its 4f electrons held in the core, so their levels are left out of the gap.", "check_against_measurements": "This method missed its check: for six elements, differences between mean shifts were 0.32 V off, where 0.25 was allowed and predicting no change gives 0.44. That supports a large change's direction, and not its size. The other quantities are unchecked. No measured shift was compared for Ho. No measured shift was compared for W.", "limits": "There is no silicon channel, gate metal or fixed charge, and the layer was put at the interface by hand. The potentials have no explicit long-range electrostatics. PET-MAD's energies favour large dipoles more than r²SCAN's do, so it probably exaggerates differences between layers. The slab's free faces can set its gap. The melt's height is fixed by an assumed volume for each oxide, which the added thickness mostly repeats.", "note": "This is one small glass. Its step scatters from glass to glass by 0.6 to 1.2 V, depending on the layer, so only the mean of many is a prediction. A state's shares are as our DFT code divides it among the atoms, and another division would give other shares.", "caution": "Some of these results are doubtful; see the notes after them.", "zero_of_the_shifts": "The blank only adds HfO₂ to HfO₂, which should shift nothing, yet its vacuum step lies 0.26 ± 0.05 V from that of the stack with no layer, for an unknown cause. So the zero of these shifts is unsure by about that much, and those from the blank were mostly more negative than the measured ones. This layer's mean shift is negative from the blank and positive from the stack with no layer, so the calculation doesn't show which way it moves a threshold.", "threshold_shift_of_all_cells_V": {"mean": -0.226, "standard_error": 0.082, "cells": 126, "mean_from_the_stack_with_no_layer": 0.037}, "r2SCAN": {"vacuum_step_hafnia_less_silica_eV": -3.179, "slab_gap_eV": 2.095, "highest_filled_state_shares": {"O": 0.95, "Si": 0.04, "Hf": 0.0, "Ho": 0.01, "W": 0.0}, "lowest_empty_state_shares": {"O": 0.4, "Si": 0.01, "Hf": 0.03, "Ho": 0.0, "W": 0.56}, "threshold_shift_V": 1.273, "largest_force_left_eV_per_angstrom": 0.102, "dopants": {"Ho": {"effective_coordination_number": 5.61, "oxygen_bond_angstrom": 2.258, "share_of_its_oxygens_on_Si": 0.6, "share_of_its_oxygens_on_Hf": 0.4}, "W": {"effective_coordination_number": 4.07, "oxygen_bond_angstrom": 1.819, "share_of_its_oxygens_on_Si": 0.29, "share_of_its_oxygens_on_Hf": 0.29}}, "Si_O_Si_bridges": 40, "oxygens_on_one_Si": 16, "O_O_bonds": 0}, "structure_from_the_learned_potentials": {"cell_angstrom": [10.5, 10.5, 30.0], "elements": "O O O O O Si O Si O O O O Si O Si O Si O Si O O O O Si O Si Si Si O Si O O O Si O Si Si O Si Si O O Si O O Si O Si O O O O O O O Si Si O O O O Si O O O O O O Si O O Si O Hf O O O O Hf Hf O O Hf O O Hf O O Hf O Hf O O O O O Hf O Hf O O O O O O O Hf O O O Hf Hf Hf O O Hf O Hf Hf O O O Hf Hf Hf O O O O O O Hf Hf Hf O O Hf O O O O O O Hf O O O O Ho O W O O W O O O O W Ho O O O O Ho W O O O Ho", "tags": "00010111010101100110000000010110111000000010110111001100010111111011110112222121121122112121222212112222122121122112121222111122211211121111121211111111111111111111111111", "positions_angstrom": [[1.98, 3.914, 8.072], [7.871, 2.614, 8.19], [5.545, 5.747, 6.694], [5.147, 8.007, 10.478], [4.013, 0.08, 6.114], [2.001, 5.696, 14.332], [1.846, 5.443, 12.718], [2.226, 5.448, 11.143], [9.98, 6.447, 5.312], [6.661, 0.606, 11.842], [4.756, 4.007, 8.461], [4.364, 1.35, 12.893], [0.583, 4.335, 8.801], [7.253, 9.485, 9.92], [10.459, 6.62, 16.182], [0.914, 9.46, 9.051], [7.845, 2.907, 6.575], [10.329, 0.934, 16.793], [2.028, 0.02, 9.664], [8.814, 4.104, 6.054], [8.344, 1.584, 5.739], [6.611, 7.559, 8.371], [1.002, 4.284, 5.658], [5.262, 9.753, 6.73], [1.362, 9.98, 6.538], [8.335, 0.04, 6.262], [10.143, 5.045, 6.152], [7.633, 6.233, 13.715], [5.351, 8.254, 6.106], [7.175, 4.187, 11.575], [0.75, 9.547, 13.413], [2.798, 0.661, 8.365], [6.49, 3.089, 12.574], [7.9, 10.438, 11.056], [2.688, 7.132, 14.723], [9.176, 7.733, 5.95], [5.084, 4.227, 6.892], [10.095, 8.07, 7.247], [2.203, 3.553, 6.484], [0.196, 9.522, 7.603], [6.27, 3.27, 6.324], [4.989, 9.603, 8.317], [3.074, 0.761, 15.913], [9.394, 0.018, 7.517], [8.785, 1.04, 10.244], [4.769, 3.889, 10.068], [2.123, 1.965, 6.179], [3.683, 8.216, 11.111], [8.793, 9.569, 12.139], [5.999, 4.802, 10.637], [6.756, 10.362, 6.601], [8.835, 9.25, 5.333], [3.754, 8.697, 12.64], [1.266, 6.6, 17.23], [10.26, 2.956, 8.974], [2.582, 0.539, 6.766], [6.294, 7.138, 6.824], [3.084, 9.564, 10.458], [7.734, 7.048, 6.143], [7.913, 5.33, 12.424], [8.305, 3.55, 10.62], [5.588, 1.826, 12.009], [5.071, 2.351, 10.526], [2.742, 6.952, 10.797], [1.592, 0.974, 10.858], [10.331, 5.324, 7.755], [3.403, 4.404, 10.761], [0.942, 5.076, 10.201], [8.806, 2.491, 9.519], [2.431, 0.223, 17.327], [3.7, 4.014, 6.076], [5.983, 8.714, 9.301], [9.071, 6.17, 16.991], [1.678, 7.369, 23.16], [5.175, 0.686, 24.688], [10.427, 1.0, 22.862], [5.174, 3.493, 24.626], [1.839, 5.046, 20.797], [8.678, 2.119, 23.155], [4.931, 1.123, 19.562], [10.297, 2.499, 19.011], [1.675, 0.686, 24.683], [3.539, 3.949, 20.48], [6.875, 7.28, 18.96], [5.179, 8.746, 24.634], [5.179, 7.37, 23.164], [3.228, 7.839, 18.899], [1.689, 2.464, 20.832], [3.428, 10.035, 24.259], [1.642, 7.918, 20.957], [10.429, 10.037, 24.258], [6.187, 10.195, 15.232], [3.427, 1.001, 22.868], [8.678, 5.934, 24.685], [5.173, 5.933, 24.688], [6.932, 8.778, 22.683], [1.645, 1.482, 18.855], [10.427, 6.253, 22.866], [8.799, 1.152, 19.171], [5.09, 7.543, 21.023], [1.676, 5.933, 24.681], [3.427, 6.253, 22.865], [1.674, 3.493, 24.62], [6.927, 6.254, 22.873], [3.326, 5.253, 18.639], [3.421, 3.523, 22.671], [10.425, 4.782, 24.25], [3.052, 0.198, 19.915], [10.427, 8.773, 22.68], [6.831, 2.024, 19.225], [10.478, 3.769, 20.573], [3.424, 4.783, 24.252], [5.176, 2.119, 23.159], [8.726, 2.286, 20.987], [3.359, 9.896, 15.11], [6.929, 10.036, 24.264], [0.237, 0.078, 19.538], [1.676, 2.118, 23.152], [6.851, 8.554, 20.571], [1.681, 8.744, 24.629], [8.676, 3.495, 24.624], [10.422, 3.524, 22.667], [1.632, 6.421, 19.269], [5.023, 6.506, 18.26], [10.224, 8.96, 20.56], [5.354, 0.056, 17.851], [6.926, 3.527, 22.673], [6.928, 1.004, 22.874], [8.679, 8.745, 24.637], [8.852, 10.202, 14.795], [8.34, 9.945, 20.168], [6.926, 4.784, 24.257], [6.974, 3.669, 20.496], [3.532, 8.884, 20.589], [8.648, 7.551, 21.018], [8.682, 0.687, 24.685], [8.8, 6.228, 19.15], [3.59, 2.575, 18.926], [5.369, 4.844, 20.178], [0.024, 5.155, 19.108], [1.651, 2.939, 17.212], [3.436, 8.777, 22.678], [5.413, 9.988, 20.588], [8.679, 7.372, 23.165], [4.547, 7.595, 16.716], [7.667, 5.155, 15.01], [6.233, 6.941, 13.75], [5.111, 2.447, 21.094], [2.343, 8.417, 16.563], [10.33, 7.685, 19.088], [6.297, 0.834, 16.522], [8.611, 4.888, 20.752], [8.848, 7.303, 13.837], [0.319, 2.327, 15.879], [4.394, 1.724, 16.164], [7.724, 4.515, 18.479], [9.263, 3.479, 16.544], [2.878, 4.535, 15.006], [7.653, 4.298, 16.608], [2.556, 0.234, 12.686], [0.04, 8.163, 15.633], [10.143, 2.382, 14.3], [6.772, 2.729, 16.21], [5.717, 5.04, 17.044], [3.67, 3.84, 16.767], [9.594, 9.052, 13.804], [0.46, 5.609, 14.992], [7.872, 0.57, 17.35], [1.956, 1.542, 15.019], [4.753, 8.189, 14.501]]}, "structure_after_r2SCAN": {"cell_angstrom": [10.5, 10.5, 30.0], "elements": "O O O O O Si O Si O O O O Si O Si O Si O Si O O O O Si O Si Si Si O Si O O O Si O Si Si O Si Si O O Si O O Si O Si O O O O O O O Si Si O O O O Si O O O O O O Si O O Si O Hf O O O O Hf Hf O O Hf O O Hf O O Hf O Hf O O O O O Hf O Hf O O O O O O O Hf O O O Hf Hf Hf O O Hf O Hf Hf O O O Hf Hf Hf O O O O O O Hf Hf Hf O O Hf O O O O O O Hf O O O O Ho O W O O W O O O O W Ho O O O O Ho W O O O Ho", "tags": "00010111010101100110000000010110111000000010110111001100010111111011110112222121121122112121222212112222122121122112121222111122211211121111121211111111111111111111111111", "positions_angstrom": [[1.98, 3.914, 8.072], [7.871, 2.614, 8.19], [5.545, 5.747, 6.694], [5.151, 8.057, 10.479], [4.013, 0.08, 6.114], [1.919, 5.834, 14.222], [1.806, 5.58, 12.627], [2.211, 5.51, 11.065], [9.98, 6.447, 5.312], [6.657, 0.663, 11.823], [4.756, 4.007, 8.461], [4.366, 1.392, 12.893], [0.583, 4.335, 8.801], [7.245, 9.53, 9.885], [10.339, 6.772, 16.008], [0.914, 9.46, 9.051], [7.845, 2.907, 6.575], [10.281, 1.147, 16.571], [1.996, 0.052, 9.636], [8.814, 4.104, 6.054], [8.344, 1.584, 5.739], [6.611, 7.559, 8.371], [1.002, 4.284, 5.658], [5.262, 9.753, 6.73], [1.362, 9.98, 6.538], [8.335, 0.04, 6.262], [10.143, 5.045, 6.152], [7.56, 6.429, 13.546], [5.351, 8.254, 6.106], [7.153, 4.248, 11.531], [0.716, 9.75, 13.369], [2.798, 0.661, 8.365], [6.48, 3.158, 12.557], [7.876, 10.496, 11.006], [2.604, 7.257, 14.637], [9.176, 7.733, 5.95], [5.084, 4.227, 6.892], [10.095, 8.07, 7.247], [2.203, 3.553, 6.484], [0.196, 9.522, 7.603], [6.27, 3.27, 6.324], [4.989, 9.603, 8.317], [2.97, 0.904, 15.716], [9.394, 0.018, 7.517], [8.786, 1.086, 10.237], [4.742, 3.92, 10.057], [2.123, 1.965, 6.179], [3.665, 8.253, 11.046], [8.784, 9.615, 12.058], [5.955, 4.85, 10.624], [6.756, 10.362, 6.601], [8.835, 9.25, 5.333], [3.668, 8.714, 12.584], [1.127, 6.756, 17.066], [10.26, 2.956, 8.974], [2.582, 0.539, 6.766], [6.294, 7.138, 6.824], [3.073, 9.631, 10.451], [7.734, 7.048, 6.143], [7.872, 5.448, 12.325], [8.286, 3.599, 10.598], [5.585, 1.881, 12.0], [5.05, 2.39, 10.529], [2.745, 6.992, 10.672], [1.553, 1.02, 10.813], [10.331, 5.324, 7.755], [3.372, 4.433, 10.748], [0.912, 5.111, 10.182], [8.799, 2.528, 9.51], [2.306, 0.384, 17.122], [3.7, 4.014, 6.076], [5.992, 8.727, 9.283], [8.938, 6.344, 16.79], [1.467, 7.575, 22.924], [4.965, 0.892, 24.452], [10.217, 1.206, 22.626], [4.964, 3.699, 24.39], [1.645, 5.221, 20.597], [8.468, 2.325, 22.919], [4.744, 1.296, 19.327], [10.088, 2.693, 18.778], [1.465, 0.893, 24.447], [3.342, 4.122, 20.247], [6.704, 7.454, 18.75], [4.968, 8.952, 24.398], [4.968, 7.576, 22.929], [3.012, 8.035, 18.679], [1.49, 2.647, 20.596], [3.218, 10.241, 24.024], [1.437, 8.108, 20.744], [10.219, 10.243, 24.022], [6.079, 10.299, 15.08], [3.216, 1.207, 22.632], [8.467, 6.14, 24.449], [4.962, 6.139, 24.452], [6.721, 8.984, 22.447], [1.446, 1.657, 18.589], [10.217, 6.459, 22.63], [8.614, 1.336, 18.959], [4.886, 7.735, 20.786], [1.465, 6.139, 24.445], [3.216, 6.46, 22.629], [1.463, 3.7, 24.385], [6.716, 6.46, 22.637], [3.154, 5.421, 18.458], [3.21, 3.729, 22.435], [10.214, 4.988, 24.014], [2.855, 0.392, 19.692], [10.216, 8.98, 22.444], [6.635, 2.208, 18.995], [10.28, 3.952, 20.34], [3.213, 4.989, 24.016], [4.966, 2.325, 22.923], [8.519, 2.484, 20.767], [3.251, 10.03, 14.938], [6.718, 10.242, 24.028], [0.028, 0.272, 19.307], [1.466, 2.324, 22.916], [6.651, 8.747, 20.334], [1.47, 8.95, 24.393], [8.465, 3.701, 24.388], [10.212, 3.73, 22.431], [1.455, 6.599, 19.073], [4.863, 6.663, 18.077], [10.022, 9.148, 20.317], [5.273, 0.171, 17.674], [6.715, 3.734, 22.437], [6.717, 1.21, 22.638], [8.468, 8.952, 24.401], [8.775, 10.349, 14.671], [8.138, 10.133, 19.949], [6.715, 4.99, 24.021], [6.789, 3.862, 20.254], [3.326, 9.084, 20.351], [8.449, 7.749, 20.794], [8.472, 0.893, 24.449], [8.617, 6.42, 18.931], [3.419, 2.748, 18.703], [5.183, 5.029, 19.984], [-0.163, 5.351, 18.91], [1.525, 3.147, 17.035], [3.225, 8.983, 22.442], [5.204, 10.173, 20.374], [8.468, 7.579, 22.93], [4.421, 7.79, 16.569], [7.47, 5.357, 14.85], [6.18, 7.178, 13.537], [4.912, 2.622, 20.863], [2.222, 8.566, 16.378], [10.137, 7.878, 18.862], [6.178, 0.973, 16.335], [8.411, 5.09, 20.543], [8.809, 7.429, 13.76], [0.26, 2.524, 15.625], [4.294, 1.85, 16.011], [7.571, 4.674, 18.273], [9.142, 3.668, 16.297], [2.759, 4.651, 14.899], [7.534, 4.445, 16.4], [2.57, 0.262, 12.553], [-0.024, 8.322, 15.498], [10.028, 2.564, 14.077], [6.628, 2.894, 16.035], [5.54, 5.207, 16.889], [3.6, 3.962, 16.617], [9.571, 9.194, 13.723], [0.36, 5.743, 14.847], [7.777, 0.75, 17.139], [1.885, 1.739, 14.829], [4.694, 8.324, 14.402]]}, "notes_on_the_results": {"known_limit": "Where our DFT code holds a lanthanide's 4f shell in the core, it uses pslibrary's PAW files with an added f projector. That projector was set by agreement with VASP, so a repeat in VASP isn't wholly independent. "}, "run_times": ["melt and quench of 2 cells with the learned potential PET-MAD, 64 runs (170 atoms): 2,266 to 6,085 s each on 4 vCPUs (AMD EPYC, Intel Xeon).", "r²SCAN relaxation in our DFT code, 127 runs (170 atoms): 151 to 2,371 s each on 16 vCPUs (AMD EPYC, Intel Xeon).", "HSE06 single point in our DFT code, 4 runs (170 atoms): 523 to 592 s each on 16 vCPUs (AMD EPYC)."]}